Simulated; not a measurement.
{"formula": "KLiI2", "space_group": "Cmcm", "property": "effective masses", "method": {"name": "r²SCAN+rVV10 without spin–orbit coupling or phonons, as the bare bands' conductivity masses, averaged over each edge's carriers at 300 K", "program": "The DFT code and BoltzTraP2 26.3.1", "known_error": "In our tests against HSE06 with spin–orbit coupling, r²SCAN's mean masses were 8% off for the electrons of 12 semiconductors and 13% off for the holes of nine, which were mostly too light."}, "notes": ["A carrier's mass is the harmonic mean over directions.", "The distance to the next band is the least at one k-point, among the states within 0.1 eV of the edge.", "Spin–orbit coupling on its heavy atoms can change the masses markedly.", "The remaining notes are on the crystal's structure and ground state.", "The gap of a halide in r²SCAN+rVV10 is typically 25 to 35% too narrow, by our tests.", "With spin–orbit coupling a gap in r²SCAN+rVV10 is usually too narrow, so it needn't be nearer the real one than the gap without."], "structure": {"cell": {"a": 4.601, "b": 15.498, "c": 8.183}, "sites": [["K", "4c", 0, 0.3839, 0.25], ["Li", "4c", 0, 0.1184, 0.25], ["I", "4a", 0, 0, 0], ["I", "4c", 0, 0.7135, 0.25]], "relaxed_in": "r²SCAN+rVV10", "starting_structure": "a calculated one, made by putting other elements into a structure from the Materials Project or the Crystallography Open Database and relaxing it with the learned potential PET-OMat"}, "values": {"electron_mass_mₑ": 0.34, "electron_masses_by_direction_mₑ": {"along a": 0.33, "along b": 0.35, "along c": 0.35}, "electron_density_of_states_mass_mₑ": 0.34, "effective_density_of_conduction_states_at_300_K_per_cm3": 4.9e+18, "conduction_bottom_at": "Γ", "distance_to_the_next_conduction_band_eV": 0.85, "hole_mass_mₑ": 1.2, "hole_masses_by_direction_mₑ": {"along c": 0.49, "along b": 2.9, "along a": 7.0}, "hole_density_of_states_mass_mₑ": 1.8, "effective_density_of_valence_states_at_300_K_per_cm3": 6.1e+19, "valence_top_at": "Γ", "distance_to_the_next_valence_band_eV": 0.13}, "ground_state": {"method": "r²SCAN+rVV10", "program": "dft", "energy_above_hull_meV_per_atom": 13, "magnetic_order": "none"}, "run_times": {"this_property": ["r²SCAN+rVV10 single point with band energies (8 atoms, 45 k-points, bands at 45 k-points): 23 s on 4 vCPUs (Intel Xeon).", "r²SCAN+rVV10 single point with band energies, 5 runs (8 atoms, 45 k-points): from 9 s (bands at 187 k-points) to 31 s (bands at 320 k-points) on 16 vCPUs (Intel Xeon), summing to 77 s.", "BoltzTraP2, band interpolation and Boltzmann transport (8 atoms, 6 bands, 525 irreducible k-points): 10 s on 4 vCPUs (AMD EPYC).", "Together these used 23 vCPU-minutes."]}}